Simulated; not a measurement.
{"formula": "CaAl2Se4", "space_group": "P4/nbm", "property": "Bader charges", "method": {"name": "r²SCAN+rVV10, with Bader's analysis of the density", "program": "our DFT code", "known_error": "In our tests on over 100 crystals, our DFT code's and VASP's mean charges of an element differed by 0.01 e in the median, and by about 0.3 e at most, in perchlorates, where our DFT code's match a calculation with all the electrons."}, "notes": ["A Bader charge is not an oxidation state: in a salt it's usually smaller, and in an alloy it also counts how the atoms share the space.", "Our own script averages the atoms' charges, and gives any maximum of the density on a bond between two like atoms of a non-metal or metalloid to those atoms.", "The remaining notes are on the crystal's structure and ground state.", "The gap in r²SCAN+rVV10 is typically 20 to 30% too narrow, by our tests."], "caution": "The crystal's structure or ground state is in some doubt; see the notes after the results.", "values": {"mean_charges_e": {"Ca": 1.56, "Al": 2.23, "Se": -1.51}, "mean_basin_volumes_Å3": {"Ca": 15.0, "Al": 5.9, "Se": 36.4}}, "structure": {"origin_choice": 2, "cell": {"a": 7.495, "c": 6.185}, "sites": [["Ca", "2a", 0.25, 0.25, 0], ["Al", "2c", 0.75, 0.25, 0], ["Al", "2d", 0.75, 0.25, 0.5], ["Se", "8m", 0.0772, 0.9228, 0.247]], "relaxed_in": "r²SCAN+rVV10", "starting_structure": "a guess, made by putting other elements into a structure that a learned potential had relaxed, and scaling its cell"}, "ground_state": {"method": "r²SCAN+rVV10", "program": "our DFT code", "energy_above_hull_meV_per_atom": 8, "magnetic_order": "none"}, "notes_on_the_results": {"notes": ["The remaining notes are on the crystal's structure and ground state.", "The crystal lies 8 meV per atom above another structure of this formula, one from OQMD in space group Fddd."]}, "run_times": {"this_property": ["Our DFT code, r²SCAN+rVV10 single point with Bader charges (14 atoms, 108 k-points): 36 s on 4 vCPUs (Intel Xeon)."]}}